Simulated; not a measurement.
{"formula": "Rb4FeS4", "space_group": "P4_2/nmc", "property": "magnetic ordering temperature, exchange couplings and magnons", "method": {"name": "r²SCAN+rVV10 fit to collinear orders' energies, with a classical Monte Carlo", "program": "The DFT code and UppASD 6.0.2", "known_error": "On insulators in our tests, it came within a quarter of the measured ordering temperature for 8 of 17, and was mostly too high."}, "notes": ["The couplings are from the energies of collinear orders, with the relaxed crystal held. 12 runs were made, in cells of up to 36 atoms. The k-meshes have 24 to 54 points.", "The Curie–Weiss temperature is much rougher than an ordering temperature, and can have the wrong sign where couplings compete.", "A coupling's neighbours are the number of such pairs that an atom of its first site has, on average.", "With the same couplings, quantum spins S would have mean-field and Curie–Weiss temperatures (S + 1)/S times as large as these classical ones.", "For Cr, Mn, Fe and Ni, r²SCAN's couplings are about 1.2 to 2.2 times too strong (judging by Alaei et al., arXiv:2504.15764). Classical spins order too low, which partly hides that in the temperature.", "The remaining notes are on the crystal's structure and ground state.", "r²SCAN+rVV10 can choose the wrong magnetic order, or give one to a crystal that really has none."], "caution": "Some of these results are doubtful; see the notes after them.", "structure": {"origin_choice": 2, "cell": {"a": 9.16, "c": 6.708}, "sites": [["Rb", "8g", 0.25, 0.0252, 0.597], ["Fe", "2a", 0.75, 0.25, 0.75], ["S", "8g", 0.25, 0.5411, 0.0871]], "relaxed_in": "r²SCAN+rVV10", "starting_structure": "a calculated one from the Alexandria database"}, "values": {"curie_temperature_K": 26, "mean_field_temperature_K": 37, "curie_weiss_temperature_K": 37, "model_keeps_the_order": true, "magnon_bandwidth_meV": 13, "spin_wave_stiffness_meV_Å2": 35, "exchange_stiffness_pJ_per_m": 0.2, "mean_spins_with_what_they_induce_μB": {"Fe": 4.0}, "chief_couplings": [{"pair": "Fe–Fe", "distance_Å": 6.71, "neighbours": 2, "J_meV": -0.39}, {"pair": "Fe–Fe", "distance_Å": 7.29, "neighbours": 8, "J_meV": 1.64}, {"pair": "Fe–Fe", "distance_Å": 9.16, "neighbours": 4, "J_meV": -0.72}]}, "ground_state": {"method": "r²SCAN+rVV10", "program": "dft", "energy_above_hull_meV_per_atom": 69, "magnetic_order": "ferromagnetic"}, "notes_on_the_results": {"notes": ["They are fitted to E = −Σ J e·e over pairs of unit vectors, so a positive J favours parallel spins. There are 3 couplings, out to 9.2 Å, which take in those of longer bonds. The fit misses the energies by 0.31 meV per spin, where those energies span 13 meV per spin. So large a misfit could hide weak couplings that matter, so the results are rough.", "All of one atom's couplings add up to: Fe +9.45 meV.", "In the model this order is stable against every small turn, so no spiral, canting or other order lies lower.", "The magnons are from linear spin-wave theory without anisotropy. Their stiffness is the geometric mean of three principal values that run from 28 to 39 meV Å².", "The remaining notes are on the crystal's structure and ground state.", "Calculated moments can open a gap as narrow as this crystal's in one that is really a metal, as r²SCAN's do in TaSe₂, though a real gap may also be wider."]}, "run_times": {"this_property": ["r²SCAN+rVV10 single point, 12 runs (spin-polarised): from 5 s (18 atoms, 54 k-points) to 43 s (36 atoms, 36 k-points) on 16 vCPUs, summing to 4.6 min.", "UppASD, classical Heisenberg Monte Carlo temperature scan with the model's ground state and spin waves (2 spins and 14 couplings per cell, supercells of some thousands of spins): 13 s on 16 vCPUs (Intel Xeon).", "Together these used 77 vCPU-minutes."]}}